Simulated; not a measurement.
{"formula": "CrRuRh2", "space_group": "Pmm2", "property": "relaxed structure and formation energy", "method": {"name": "r²SCAN", "program": "dft", "known_error": "On magnetic metals in our tests, it missed measured formation enthalpies by 0.08 eV per atom and volumes by 2% on average. Its competing phases and elements may have used any of our builds. Put on one zero, their energies agreed within 0.13 meV per atom in nine of ten, but about one magnetic run in fifty ended in another state."}, "notes": ["A learned potential took the relaxation's first steps, and DFT finished it. No distortion of lower symmetry was looked for, except any that an order of spins or orbitals brings, so the crystal may be unstable against one.", "The hull is built from a list of measured and predicted phases of these elements, in the same method. Most of those were relaxed by a learned potential and then loosely by DFT, which in a few left the potential's cell as it was.", "In our tests the cohesive energies of 22 transition metals missed by 0.4 eV per atom on average, and a compound carries its elements' errors in proportion.", "The states at the Fermi level are averaged over about 0.1 eV.", "A label such as Rh1 counts that element's sites, in the structure's order.", "The formation energy is relative to antiferromagnetic bcc Cr, hcp Ru and fcc Rh.", "Our list of phases has no other structure of this formula, so none was compared.", "r²SCAN puts the magnetic metals Cr, Fe and Co too low in energy beside many of their compounds, so one that has been made can seem unstable, most of all where that element is among its competing phases. In our tests, the formation energies of CoSb, Co₂P, Zr₂Co, HfCo₂, FeGe, FeSi and Cr₃Si lay about 0.1 to 0.2 eV per atom above measured ones, but those of Pt's alloys with Cr or Fe (CrPt₃, FePt, FePt₃ and Fe₃Pt) lay about as far below.", "r²SCAN can give a metal moments that are too large, or that the real one lacks, and can choose the wrong order."], "structure": {"cell": {"a": 2.696, "b": 4.277, "c": 4.674}, "sites": [["Cr", "1a", 0, 0, 0], ["Ru", "1b", 0, 0.5, 0.3304], ["Rh", "1c", 0.5, 0, 0.4901], ["Rh", "1d", 0.5, 0.5, 0.837]], "relaxed_in": "r²SCAN", "before_relaxation": {"source": "a calculated one from the Alexandria database", "space_group": "Pmm2", "cell": {"a": 2.694, "b": 4.26, "c": 4.698}, "sites": [["Cr", "1a", 0, 0, 0], ["Ru", "1b", 0, 0.5, 0.3159], ["Rh", "1c", 0.5, 0, 0.4854], ["Rh", "1d", 0.5, 0.5, 0.826]]}}, "values": {"formation_energy_eV_per_atom": -0.087, "energy_above_hull_meV_per_atom": 27, "cohesive_energy_eV_per_atom": 5.25, "band_gap_eV": 0.0, "states_at_fermi_level_per_eV_per_atom": 0.82, "unenhanced_sommerfeld_coefficient_mJ_per_K2_per_mol_of_atoms": 1.92, "density_g_per_cm3": 11.06, "volume_Å3_per_atom": 13.47, "magnetic_order": "antiferromagnetic", "kind_of_order_is_decided_in_this_method": true, "net_moment_μB_per_formula_unit": 0.0, "dimensions_of_bonding": 3, "is_polar": true, "nearest_neighbours_Å": {"Cr–Rh": 2.64, "Cr–Ru": 2.64, "Ru–Rh": 2.64}, "neighbours": {"Cr": "2 Ru at 2.64 Å, 8 Rh (4 at 2.64, 2 at 2.66 and 2 at 2.74 Å) and 2 Cr at 2.70 Å [anticuboctahedron]", "Ru": "8 Rh (4 at 2.64, 2 at 2.67 and 2 at 2.72 Å), 2 Cr at 2.64 Å and 2 Ru at 2.70 Å [anticuboctahedron]", "Rh1": "4 Ru at 2.64 Å, 4 Cr (2 at 2.66 and 2 at 2.74 Å) and 4 Rh (2 at 2.68 and 2 at 2.70 Å) [anticuboctahedron]", "Rh2": "4 Cr at 2.64 Å, 4 Ru (2 at 2.67 and 2 at 2.72 Å) and 4 Rh (2 at 2.68 and 2 at 2.70 Å) [anticuboctahedron]"}, "lowest_mixture_of_other_formulas": [{"formula": "CrRh3", "space_group": "Pm-3m", "share_of_atoms": 0.5, "formation_energy_eV_per_atom": -0.155, "structure_is_from": "the Materials Project"}, {"formula": "CrRh", "space_group": "P4/mmm", "share_of_atoms": 0.25, "formation_energy_eV_per_atom": -0.15, "structure_is_by_analogy": true}, {"formula": "Ru", "share_of_atoms": 0.25}], "energy_above_that_mixture_meV_per_atom": 27}, "run_times": {"relaxation_and_ground_state": ["The learned potential PET-OMat, first guess at the structure, which DFT may not use (4 atoms): 11 s on 4 vCPUs (AMD EPYC).", "r²SCAN single point, 2 runs (4 atoms, spin-polarised): 20 s (168 k-points) and 46 s (840 k-points, light settings) on 4 vCPUs (AMD EPYC).", "r²SCAN relaxation, 4 runs (spin-polarised): from 14 s (4 atoms, 672 k-points, 6 steps) to 34 s (8 atoms, 360 k-points, 6 steps) on 16 vCPUs (AMD EPYC), summing to 98 s.", "r²SCAN single point, 14 runs (light settings): from 9 s (4 atoms, 840 k-points) to 29 s (8 atoms, 420 k-points, spin-polarised) on 4 vCPUs (AMD EPYC), summing to 4.7 min.", "r²SCAN single point, 4 runs (spin-polarised): from 18 s (16 atoms, 240 k-points, light settings) to 48 s (8 atoms, 2,048 k-points) on 16 vCPUs (AMD EPYC), summing to 2.2 min.", "r²SCAN single point with band energies (8 atoms, 2,048 k-points, bands at 367 k-points, spin-polarised): 50 s on 16 vCPUs (AMD EPYC).", "Together these used 99 vCPU-minutes."]}}